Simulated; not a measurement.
{"formula": "La3Zn3Al2", "space_group": "Cmcm", "property": "relaxed structure and formation energy", "method": {"name": "r²SCAN", "program": "dft", "known_error": "On alloys and other crystals with few anions or none in our tests, it missed measured formation enthalpies by 0.05 eV per atom and volumes by 1.5% on average. Its competing phases and elements may have used any of our builds. Put on one zero, their energies agreed within 0.13 meV per atom in nine of ten, but about one magnetic run in fifty ended in another state."}, "notes": ["A learned potential took the relaxation's first steps, and DFT finished it. No distortion of lower symmetry was looked for, except any that an order of spins or orbitals brings, so the crystal may be unstable against one.", "The hull is built from a list of measured and predicted phases of these elements, in the same method. Most of those were relaxed by a learned potential and then loosely by DFT, which in a few left the potential's cell as it was.", "The states at the Fermi level are averaged over about 0.1 eV.", "A label such as La1 counts that element's sites, in the structure's order.", "The formation energy is relative to double hcp La, hcp Zn and fcc Al.", "Our list of phases has no other structure of this formula, so none was compared."], "structure": {"cell": {"a": 4.646, "b": 10.942, "c": 15.176}, "sites": [["La", "4c", 0, 0.1043, 0.25], ["La", "8f", 0, 0.4005, 0.1067], ["Zn", "4c", 0, 0.8083, 0.25], ["Zn", "8f", 0, 0.1149, 0.034], ["Al", "8f", 0, 0.3005, 0.597]], "relaxed_in": "r²SCAN", "before_relaxation": {"source": "a guess, made by putting other elements into a known structure and scaling its cell", "space_group": "Cmcm", "cell": {"a": 4.629, "b": 10.956, "c": 15.304}, "sites": [["La", "4c", 0, 0.1113, 0.25], ["La", "8f", 0, 0.3974, 0.104], ["Zn", "4c", 0, 0.8197, 0.25], ["Zn", "8f", 0, 0.1146, 0.0353], ["Al", "8f", 0, 0.3027, 0.6009]]}}, "values": {"formation_energy_eV_per_atom": -0.43, "energy_above_hull_meV_per_atom": 19, "cohesive_energy_eV_per_atom": 3.35, "band_gap_eV": 0.0, "states_at_fermi_level_per_eV_per_atom": 0.61, "unenhanced_sommerfeld_coefficient_mJ_per_K2_per_mol_of_atoms": 1.44, "density_g_per_cm3": 5.74, "volume_Å3_per_atom": 24.11, "magnetic_order": "none", "dimensions_of_bonding": 3, "is_polar": false, "nearest_neighbours_Å": {"Zn–Al": 2.61, "La–Zn": 3.16}, "neighbours": {"La1": "5 Zn (2 at 3.22, 1 at 3.24 and 2 at 3.28 Å), 4 Al at 3.45 Å and 6 La (4 at 3.89 and 2 at 3.90 Å)", "La2": "7 Zn at 3.16 to 3.48 Å, 4 Al (2 at 3.20, 1 at 3.27 and 1 at 3.28 Å) and 4 La (2 at 3.89 and 2 at 3.90 Å)", "Zn1": "2 Al at 2.61 Å (126° apart) and 7 La (2 at 3.22, 1 at 3.24 and 4 at 3.34 Å)", "Zn2": "3 Al (2 at 2.68 and 1 at 2.84 Å), 1 Zn at 2.72 Å and 6 La at 3.16 to 3.48 Å", "Al": "4 Zn (1 at 2.61, 2 at 2.68 and 1 at 2.84 Å) and 6 La at 3.20 to 3.45 Å"}, "shortest_distances_of_other_pairs_Å": {"Al–Al": 3.91}, "lowest_mixture_of_other_formulas": [{"formula": "La6Zn7Al5", "space_group": "Cm", "share_of_atoms": 0.45, "formation_energy_eV_per_atom": -0.471, "structure_is_from": "our own calculations"}, {"formula": "LaZn2", "space_group": "Imma", "share_of_atoms": 0.3, "formation_energy_eV_per_atom": -0.4, "structure_is_from": "the Materials Project"}, {"formula": "LaAl", "space_group": "Cmcm", "share_of_atoms": 0.25, "formation_energy_eV_per_atom": -0.466, "structure_is_from": "the Materials Project"}], "energy_above_that_mixture_meV_per_atom": 19}, "notes_on_the_results": {"notes": ["No lower state came from starting with parallel or opposed spins."]}, "run_times": {"relaxation_and_ground_state": ["The learned potential PET-MAD, first guess at the structure, which DFT may not use (16 atoms): 15 s on 4 vCPUs (AMD EPYC).", "r²SCAN single point, 2 runs (16 atoms): 22 s (96 k-points, light settings) and 38 s (24 k-points, spin-polarised) on 4 vCPUs.", "r²SCAN single point, 9 runs: from 12 s (16 atoms, 96 k-points, spin-polarised, light settings) to 38 s (32 atoms, 48 k-points, spin-polarised, light settings) on 16 vCPUs (AMD EPYC), summing to 3.4 min.", "r²SCAN relaxation (16 atoms, 120 k-points, 7 steps): 24 s on 16 vCPUs (AMD EPYC).", "r²SCAN single point with band energies (16 atoms, 120 k-points, bands at 150 k-points): 24 s on 16 vCPUs (AMD EPYC).", "Together these used 72 vCPU-minutes."]}}